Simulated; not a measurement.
{"formula": "ScAl7N8", "space_group": "Cm", "property": "a dopant's or impurity's charge states, levels and formation energy", "of": {"defect": "Ru on Al's site", "site": ["Al", "2a", 0.5068, 0, 0.0055]}, "series": ["Guests on Al's site in ScAl7N8 (Cm)", "Ru on Al's site in different crystals"], "results": {"r²SCAN": {"method": {"name": "r²SCAN supercell at one k-point, searched from several starting structures in PBEsol, corrected for its size, and set against HSE06's band edges, with the energies of the states that are stable or nearly so from a larger supercell of 128 atoms", "program": "VASP 6.6.1 for the supercells and the alignment of the band edges, and our DFT code for the host's permittivities, gap in HSE06 and competing phases, with our own scripts for the search, the relaxations and the size correction", "known_error": "As it's run here, against 33 measured levels of 4d and 5d metals on a site (21 in Si or Ge), this method was 0.18 eV off on average, or 14% of the gap (35% at worst), and mostly too high, where guessing mid-gap is 26% off. Any that it didn't find in the gap (5) count as at its edge. That passed our mark. The tests of the method as it's run here weren't blind: the calculation, and our rules for which values count, were refined after results on those cases had been seen, though nothing was fitted to them. Formation energies were checked only for 8 interstitial 3d metals in Si, and were 0.43 eV (16%) from measured ones on average, and mostly too low.", "formation_energies": "They are VASP's, all lowered by 0.10 eV, which is our DFT code's difference from it on single points at a charge of +1, each with its own elements. That is because VASP's PAW files here are lighter."}, "values": {"host_band_gap_in_HSE06_eV": 5.35, "stable_charges": [3, 2, 1, 0, -1, -2, -3], "transition_levels": [{"charges": "+3/+2", "above_valence_band_eV": 0.36, "below_conduction_band_eV": 4.99}, {"charges": "+2/+1", "above_valence_band_eV": 1.36, "below_conduction_band_eV": 3.98}, {"charges": "+1/0", "above_valence_band_eV": 2.75, "below_conduction_band_eV": 2.6}, {"charges": "0/-1", "above_valence_band_eV": 3.56, "below_conduction_band_eV": 1.78}, {"charges": "-1/-2", "above_valence_band_eV": 3.97, "below_conduction_band_eV": 1.38}, {"charges": "-2/-3", "above_valence_band_eV": 5.25, "below_conduction_band_eV": 0.1}], "formation_energy_with_fermi_level_at_valence_band_top_eV": {"+4": -0.07, "+3": -0.54, "+2": -0.18, "+1": 1.18, "0": 3.92, "-1": 7.49, "-2": 11.45, "-3": 16.7, "-4": 22.36}, "formation_energy_with_fermi_level_in_mid_gap_eV": 3.85, "growth_for_these_energies": {"favours_the_defect": "most", "chemical_potentials_from_elements_at_0_K_eV": {"Ru": 0.0, "Al": -2.23}, "in_equilibrium_with": ["the phases into which the crystal would decompose, in its place", "N₂ gas at 1000 K and 1 bar", "elemental Ru", "solid AlN from the Materials Project"]}, "unpaired_electrons": {"+3": 2, "+2": 1, "+1": 0, "0": 1, "-1": null, "-2": 3, "-3": 2}, "capture_of_a_carrier": {"charge_before": 0, "captures": "hole", "zero_phonon_line_eV": 2.75, "relaxation_energy_eV": 0.74, "mean_phonon_energy_meV": 73, "huang_rhys_factor": 10.1, "classical_barrier_to_nonradiative_capture_eV": 1.35, "emission_peak_if_radiative_eV": 2.0, "emission_width_at_300_K_eV": 0.58}}, "bader_charges": {"method": "Bader's partition of r²SCAN's density in our DFT code, on VASP's structures and spins, in units of e. They are usually much smaller than formal charges.", "by_the_cell's_charge": {"+3": {"guest": 1.64, "atom_that_it_replaces": 2.5, "nearest_neighbours": [{"element": "N", "count": 4, "mean_charge": -1.73, "in_the_perfect_crystal": -2.42}]}, "+2": {"guest": 1.48, "atom_that_it_replaces": 2.5, "nearest_neighbours": [{"element": "N", "count": 4, "mean_charge": -1.86, "in_the_perfect_crystal": -2.42}]}, "+1": {"guest": 1.27, "atom_that_it_replaces": 2.5, "nearest_neighbours": [{"element": "N", "count": 4, "mean_charge": -1.98, "in_the_perfect_crystal": -2.42}]}, "0": {"guest": 1.03, "atom_that_it_replaces": 2.5, "nearest_neighbours": [{"element": "N", "count": 5, "mean_charge": -2.12, "in_the_perfect_crystal": -2.4}]}, "−1": {"guest": 0.79, "atom_that_it_replaces": 2.5, "nearest_neighbours": [{"element": "N", "count": 4, "mean_charge": -2.16, "in_the_perfect_crystal": -2.42}]}, "−2": {"guest": 0.35, "atom_that_it_replaces": 2.5, "nearest_neighbours": [{"element": "N", "count": 4, "mean_charge": -2.21, "in_the_perfect_crystal": -2.42}]}, "−3": {"guest": -0.15, "atom_that_it_replaces": 2.5, "nearest_neighbours": [{"element": "N", "count": 4, "mean_charge": -2.23, "in_the_perfect_crystal": -2.42}]}}}, "second_code": {"method": "Our DFT code repeated the stable states in r²SCAN as single points on VASP's structures and spins, with its own PAW files and its own energies of the elements. It then searched each for a lower electronic state, with the spin free and the atoms held. The structures, the band edges, any change in a larger supercell and any hydrogen-like estimate are taken from the first calculation, so those aren't checked.", "levels_above_valence_band": {"(+3/+2)": {"VASP_eV": 0.36, "dft_eV": 0.4, "difference_as_percent_of_the_gap": 0.9}, "(+2/+1)": {"VASP_eV": 1.36, "dft_eV": 1.39, "difference_as_percent_of_the_gap": 0.6}, "(+1/0)": {"VASP_eV": 2.75, "dft_eV": 2.78, "difference_as_percent_of_the_gap": 0.6}, "(0/−1)": {"VASP_eV": 3.56, "dft_eV": 3.55, "difference_as_percent_of_the_gap": -0.2}, "(−1/−2)": {"VASP_eV": 3.97, "dft_eV": 3.95, "difference_as_percent_of_the_gap": -0.3}, "(−2/−3)": {"VASP_eV": 5.25, "dft_eV": 5.25, "difference_as_percent_of_the_gap": 0.0}}, "formation_energy_from_the_elements_in_mid_gap": {"VASP_eV": 6.17, "dft_eV": 6.08, "difference_as_percent": -1.6}, "search_by_charge": {"+3": "It found no state more than 0.05 eV lower.", "+2": "It found no state more than 0.05 eV lower.", "+1": "It found no state more than 0.05 eV lower.", "0": "It found no state more than 0.05 eV lower.", "−1": "It found no state more than 0.05 eV lower.", "−2": "It found no state more than 0.05 eV lower.", "−3": "It found no state more than 0.05 eV lower."}}, "g0w0": {"method": "Our DFT code ran G₀W₀ from r²SCAN, without spin–orbit coupling, on the host's own cell, with a k-mesh of 3×3×3, and on the defect's closed shells, with the supercell's 64 sites and one k-point. A closed shell's quasiparticle gives the level with the atoms held, and our own code corrects that for the cell's size, taking its charge as a point. VASP's energy of the relaxation that follows is added where an electron leaves, and subtracted where one arrives. A level that takes several electrons at once is the mean of its steps. These levels weren't converged in the cell's size or checked against measurements, and a d or f level can depend strongly on the functional from which G₀W₀ starts.", "host's_gap_eV": 5.98, "levels": {"(+2/+1)": {"r²SCAN's_level_as_percent_of_HSE06's_gap": 25, "G₀W₀'s_level_above_its_valence_band_eV": 1.5, "as_percent_of_its_gap": 25, "steps": [{"from_charge": 1, "to_charge": 2, "G₀W₀'s_level_with_the_atoms_held_eV": 1.03, "r²SCAN's_relaxation_energy_eV": 0.51, "change_in_a_larger_supercell_eV": -0.05}]}, "(+1/0)": {"r²SCAN's_level_as_percent_of_HSE06's_gap": 51, "G₀W₀'s_level_above_its_valence_band_eV": 2.93, "as_percent_of_its_gap": 49, "steps": [{"from_charge": 1, "to_charge": 0, "G₀W₀'s_level_with_the_atoms_held_eV": 3.6, "r²SCAN's_relaxation_energy_eV": 0.7, "change_in_a_larger_supercell_eV": 0.03}]}}}}, "HSE06": {"method": {"name": "HSE06 supercell at one k-point, with the atoms relaxed from where r²SCAN left them after a search in PBEsol, and corrected for its size, with r²SCAN's changes of energy in a larger supercell of 128 atoms", "program": "Our DFT code, after the semilocal runs in VASP 6.6.1, with our own scripts for the search, the relaxations and the size correction", "known_error": "As it's run here, against 33 measured levels of 4d and 5d metals on a site (21 in Si or Ge), this method was 0.12 eV off on average, or 10% of the gap (32% at worst), and mostly too high, where guessing mid-gap is 26% off. Any that it didn't find in the gap (6) count as at its edge. That passed our mark. The tests of the method as it's run here weren't blind: the calculation, and our rules for which values count, were refined after results on those cases had been seen, though nothing was fitted to them."}, "values": {"host_band_gap_eV": 5.35, "stable_charges": [3, 2, 1, 0, -1, -2, -3], "transition_levels": [{"charges": "+3/+2", "above_valence_band_eV": 0.04, "below_conduction_band_eV": 5.3}, {"charges": "+2/+1", "above_valence_band_eV": 1.06, "below_conduction_band_eV": 4.28}, {"charges": "+1/0", "above_valence_band_eV": 2.64, "below_conduction_band_eV": 2.71}, {"charges": "0/-1", "above_valence_band_eV": 3.38, "below_conduction_band_eV": 1.96}, {"charges": "-1/-2", "above_valence_band_eV": 3.92, "below_conduction_band_eV": 1.42}, {"charges": "-2/-3", "above_valence_band_eV": 5.32, "below_conduction_band_eV": 0.03}], "capture_of_a_carrier": {"charge_before": 1, "captures": "electron", "zero_phonon_line_eV": 2.71, "relaxation_energy_eV": 0.81, "mean_phonon_energy_meV": 85, "huang_rhys_factor": 9.5, "classical_barrier_to_nonradiative_capture_eV": 1.11, "emission_peak_if_radiative_eV": 1.9, "emission_width_at_300_K_eV": 0.64}}}, "DD-RSH-CAM": {"method": {"name": "DD-RSH-CAM supercell at one k-point, with the atoms relaxed from where r²SCAN left them after a search in PBEsol, and corrected for its size, with r²SCAN's changes of energy in a larger supercell of 128 atoms", "program": "Our DFT code, after the semilocal runs in VASP 6.6.1, with our own scripts for the search, the relaxations and the size correction", "known_error": "As it's run here, against 31 measured levels of 4d and 5d metals on a site (21 in Si or Ge), this method was 0.17 eV off on average, or 13% of the gap (32% at worst), and mostly too high, where guessing mid-gap is 25% off. Any that it didn't find in the gap (6) count as at its edge. That passed our mark. It gave no value for 2 more. The tests of the method as it's run here weren't blind: the calculation, and our rules for which values count, were refined after results on those cases had been seen, though nothing was fitted to them."}, "values": {"host_band_gap_eV": 6.0, "stable_charges": [3, 2, 1, 0, -1, -2], "transition_levels": [{"charges": "+3/+2", "above_valence_band_eV": 0.43, "below_conduction_band_eV": 5.58}, {"charges": "+2/+1", "above_valence_band_eV": 1.43, "below_conduction_band_eV": 4.58}, {"charges": "+1/0", "above_valence_band_eV": 3.01, "below_conduction_band_eV": 2.99}, {"charges": "0/-1", "above_valence_band_eV": 3.51, "below_conduction_band_eV": 2.49}, {"charges": "-1/-2", "above_valence_band_eV": 4.59, "below_conduction_band_eV": 1.41}], "capture_of_a_carrier": {"charge_before": 0, "captures": "hole", "zero_phonon_line_eV": 3.01, "relaxation_energy_eV": 0.85, "mean_phonon_energy_meV": 79, "huang_rhys_factor": 10.8, "classical_barrier_to_nonradiative_capture_eV": 1.38, "emission_peak_if_radiative_eV": 2.16, "emission_width_at_300_K_eV": 0.64}}}}, "formation_energy_from_the_elements_in_mid_gap": {"about": "The guest comes from its element at 0 K, and any atom that it replaces returns to its own, so no compound limits their chemical potentials. The Fermi level is in the middle of HSE06's gap, and each method has its own lowest charge there. The elements have r²SCAN's structures and magnetic orders in each method, but for weak moments and moves worth under 0.05 eV, and any change that r²SCAN found in a larger supercell is added in each. Unless it's noted otherwise, the r²SCAN and rev-vdW-DF2 values are VASP's, shifted by our DFT code's difference from it on single points in r²SCAN. The HSE06 value comes from the same code and supercells as its levels, with no dispersion forces. The rev-vdW-DF2 value comes from single points in VASP on r²SCAN's structures and spins, at each charge within 0.5 eV of the lowest in r²SCAN. HSE06's and rev-vdW-DF2's formation energies haven't been checked against measurements. The charge in mid-gap is +1 in r²SCAN, 0 in HSE06, +1 in rev-vdW-DF2. HSE06's value rests on elemental Ru, and a hybrid is poorly suited to a metal with partly filled d bands.", "r²SCAN": {"program": "VASP, shifted towards our DFT code", "charge": 1, "energy_eV": 6.08}, "HSE06": {"program": "our DFT code", "charge": 0, "energy_eV": 5.72, "by_charge_with_fermi_level_at_valence_band_top_eV": {"+3": 1.98, "+2": 2.02, "+1": 3.08, "0": 5.72, "−1": 9.11, "−2": 13.03, "−3": 18.35}}, "rev-vdW-DF2": {"program": "VASP, shifted towards our DFT code", "charge": 1, "energy_eV": 6.1}, "agreement": {"on_the_sign": "they agree", "spread_eV": 0.38, "spread_as_percent_of_the_mean_size": 6}}, "explaining_quantities": {"about": "These are for the first supercell, and the charges that came out stable, except those whose energy is only an estimate. Each functional relaxes from the last one's structure, and stops once it's predicted to gain under 8 meV more (16 in r²SCAN, after its first step), so distances may be a few hundredths of an Å off its own minimum, or still the last one's. One k-point can split bonds that should be equal, by as much as 6% for a soft centre in a narrow gap, and so a splitting of that size doesn't show a real distortion. A guest's move off its site may be false too. Orbitals are Kohn–Sham ones at the supercell's one k-point, which misses the band edges, and count from that functional's own valence-band top with no correction for the cell's charge, so they aren't transition levels. The nearest atoms needn't all be bonded.", "host_band_edges_on_r²SCAN's_structure_with_the_mean_potentials_aligned": {"r²SCAN": {"valence_band_top_eV": 0.0, "conduction_band_bottom_eV": 4.67}, "HSE06": {"valence_band_top_eV": -0.62, "conduction_band_bottom_eV": 4.72}}, "host_static_permittivity_in_r²SCAN_principal_values": [8.4, 8.5, 10.1], "r²SCAN": {"moments_and_shares": "within VASP's atomic spheres", "nearest_atoms_of_the_replaced_atom_Å": {"N": [1.87, 1.87, 1.93, 1.95]}, "by_charge": {"+3": {"nearest_atoms_Å": {"N": [1.85, 1.85, 1.92, 1.96]}, "guest_off_its_site_Å": 0.15, "largest_move_of_a_host_atom_Å": 0.16, "the_cell's_moment_μB": 2, "moment_on_the_guest_μB": 1.13, "highest_filled_orbital": {"eV": 0.09, "percent_on_the_guest": 32}, "lowest_empty_orbital": {"eV": 0.82, "percent_on_the_guest": 64}}, "+2": {"nearest_atoms_Å": {"N": [1.89, 1.9, 1.93, 2.09]}, "guest_off_its_site_Å": 0.25, "largest_move_of_a_host_atom_Å": 0.21, "the_cell's_moment_μB": 1, "moment_on_the_guest_μB": 0.66, "highest_filled_orbital": {"eV": 0.74, "percent_on_the_guest": 65}, "lowest_empty_orbital": {"eV": 1.43, "percent_on_the_guest": 66}}, "+1": {"nearest_atoms_Å": {"N": [1.92, 1.92, 2.0, 2.22]}, "guest_off_its_site_Å": 0.34, "largest_move_of_a_host_atom_Å": 0.22, "the_cell's_moment_μB": 0, "highest_filled_orbital": {"eV": 1.34, "percent_on_the_guest": 70}, "lowest_empty_orbital": {"eV": 2.57, "percent_on_the_guest": 64}}, "0": {"nearest_atoms_Å": {"N": [2.02, 2.02, 2.05, 2.24, 2.44]}, "guest_off_its_site_Å": 0.35, "largest_move_of_a_host_atom_Å": 0.31, "the_cell's_moment_μB": 1, "moment_on_the_guest_μB": 0.67, "highest_filled_orbital": {"eV": 1.97, "percent_on_the_guest": 60}, "lowest_empty_orbital": {"percent_on_the_guest": 60}}, "-1": {"is_settled": false, "nearest_atoms_Å": {"N": [2.11, 2.11, 2.21, 2.21]}, "guest_off_its_site_Å": 0.13, "largest_move_of_a_host_atom_Å": 0.39, "the_cell's_moment_μB": 4, "moment_on_the_guest_μB": 2.79, "highest_filled_orbital": {"eV": 2.19, "percent_on_the_guest": 84}, "lowest_empty_orbital": {"eV": 2.85, "percent_on_the_guest": 78}}, "-2": {"nearest_atoms_Å": {"N": [2.17, 2.22, 2.22, 2.23]}, "guest_off_its_site_Å": 0.31, "largest_move_of_a_host_atom_Å": 0.52, "the_cell's_moment_μB": 3, "moment_on_the_guest_μB": 2.15, "highest_filled_orbital": {"eV": 2.45, "percent_on_the_guest": 85}, "lowest_empty_orbital": {"eV": 3.81, "percent_on_the_guest": 74}}, "-3": {"nearest_atoms_Å": {"N": [2.08, 2.29, 2.29, 2.4]}, "guest_off_its_site_Å": 0.5, "largest_move_of_a_host_atom_Å": 0.62, "the_cell's_moment_μB": 2, "moment_on_the_guest_μB": 1.44, "highest_filled_orbital": {"eV": 3.09, "percent_on_the_guest": 76}, "lowest_empty_orbital": {"eV": 4.13, "percent_on_the_guest": 66}}}}, "HSE06": {"moments_and_shares": "Hirshfeld's and Voronoi's, in our DFT code", "nearest_atoms_of_the_replaced_atom_Å": {"N": [1.88, 1.88, 1.93, 1.96]}, "by_charge": {"+3": {"nearest_atoms_Å": {"N": [1.82, 1.82, 1.89, 1.92]}, "guest_off_its_site_Å": 0.14, "largest_move_of_a_host_atom_Å": 0.18, "the_cell's_moment_μB": 2, "moment_on_the_guest_μB": 1.14, "highest_filled_orbital": {"eV": -0.02, "percent_on_the_guest": 16}, "lowest_empty_orbital": {"eV": 1.73, "percent_on_the_guest": 50}}, "+2": {"nearest_atoms_Å": {"N": [1.87, 1.87, 1.89, 2.06]}, "guest_off_its_site_Å": 0.26, "largest_move_of_a_host_atom_Å": 0.2, "the_cell's_moment_μB": 1, "moment_on_the_guest_μB": 0.66, "highest_filled_orbital": {"eV": 0.45, "percent_on_the_guest": 43}, "lowest_empty_orbital": {"eV": 2.43, "percent_on_the_guest": 55}}, "+1": {"nearest_atoms_Å": {"N": [1.89, 1.9, 1.97, 2.2]}, "guest_off_its_site_Å": 0.35, "largest_move_of_a_host_atom_Å": 0.23, "the_cell's_moment_μB": 0, "highest_filled_orbital": {"eV": 1.07, "percent_on_the_guest": 52}, "lowest_empty_orbital": {"eV": 3.7, "percent_on_the_guest": 46}}, "0": {"nearest_atoms_Å": {"N": [2.0, 2.0, 2.03, 2.22, 2.44]}, "guest_off_its_site_Å": 0.35, "largest_move_of_a_host_atom_Å": 0.29, "the_cell's_moment_μB": 1, "moment_on_the_guest_μB": 0.67, "highest_filled_orbital": {"eV": 1.94, "percent_on_the_guest": 44}, "lowest_empty_orbital": {"eV": 3.84, "percent_on_the_guest": 43}}, "-1": {"nearest_atoms_Å": {"N": [2.1, 2.1, 2.18, 2.22]}, "guest_off_its_site_Å": 0.1, "largest_move_of_a_host_atom_Å": 0.36, "the_cell's_moment_μB": 4, "moment_on_the_guest_μB": 2.82, "highest_filled_orbital": {"eV": 1.84, "percent_on_the_guest": 70}, "lowest_empty_orbital": {"eV": 4.07, "percent_on_the_guest": 65}}, "-2": {"nearest_atoms_Å": {"N": [2.19, 2.21, 2.22, 2.22]}, "guest_off_its_site_Å": 0.27, "largest_move_of_a_host_atom_Å": 0.49, "the_cell's_moment_μB": 3, "moment_on_the_guest_μB": 2.17, "highest_filled_orbital": {"eV": 2.36, "percent_on_the_guest": 64}, "lowest_empty_orbital": {"eV": 4.96, "percent_on_the_guest": 49}}, "-3": {"nearest_atoms_Å": {"N": [2.07, 2.3, 2.3, 2.38]}, "guest_off_its_site_Å": 0.48, "largest_move_of_a_host_atom_Å": 0.59, "the_cell's_moment_μB": 2, "moment_on_the_guest_μB": 1.46, "highest_filled_orbital": {"eV": 3.24, "percent_on_the_guest": 56}, "lowest_empty_orbital": {"eV": 5.17, "percent_on_the_guest": 41}}}}, "DD-RSH-CAM": {"moments_and_shares": "Hirshfeld's and Voronoi's, in our DFT code", "nearest_atoms_of_the_replaced_atom_Å": {"N": [1.87, 1.87, 1.94, 1.96]}, "by_charge": {"+3": {"nearest_atoms_Å": {"N": [1.82, 1.82, 1.88, 1.91]}, "guest_off_its_site_Å": 0.13, "largest_move_of_a_host_atom_Å": 0.18, "the_cell's_moment_μB": 2, "moment_on_the_guest_μB": 1.25, "highest_filled_orbital": {"eV": -0.16, "percent_on_the_guest": 7}, "lowest_empty_orbital": {"eV": 2.78, "percent_on_the_guest": 52}}, "+2": {"nearest_atoms_Å": {"N": [1.86, 1.86, 1.88, 2.05]}, "guest_off_its_site_Å": 0.25, "largest_move_of_a_host_atom_Å": 0.2, "the_cell's_moment_μB": 1, "moment_on_the_guest_μB": 0.73, "highest_filled_orbital": {"eV": 0.24, "percent_on_the_guest": 36}, "lowest_empty_orbital": {"eV": 3.5, "percent_on_the_guest": 57}}, "+1": {"nearest_atoms_Å": {"N": [1.89, 1.89, 1.96, 2.19]}, "guest_off_its_site_Å": 0.33, "largest_move_of_a_host_atom_Å": 0.22, "the_cell's_moment_μB": 0, "highest_filled_orbital": {"eV": 0.78, "percent_on_the_guest": 45}, "lowest_empty_orbital": {"eV": 4.68, "percent_on_the_guest": 40}}, "0": {"nearest_atoms_Å": {"N": [2.0, 2.0, 2.05, 2.21, 2.46]}, "guest_off_its_site_Å": 0.33, "largest_move_of_a_host_atom_Å": 0.29, "the_cell's_moment_μB": 1, "moment_on_the_guest_μB": 0.72, "highest_filled_orbital": {"eV": 1.74, "percent_on_the_guest": 40}, "lowest_empty_orbital": {"eV": 4.79, "percent_on_the_guest": 43}}, "-1": {"nearest_atoms_Å": {"N": [2.12, 2.12, 2.19, 2.25]}, "guest_off_its_site_Å": 0.08, "largest_move_of_a_host_atom_Å": 0.37, "the_cell's_moment_μB": 4, "moment_on_the_guest_μB": 3.01, "highest_filled_orbital": {"eV": 1.66, "percent_on_the_guest": 70}, "lowest_empty_orbital": {"eV": 5.31, "percent_on_the_guest": 64}}, "-2": {"nearest_atoms_Å": {"N": [2.24, 2.24, 2.25, 2.25]}, "guest_off_its_site_Å": 0.25, "largest_move_of_a_host_atom_Å": 0.51, "the_cell's_moment_μB": 3, "moment_on_the_guest_μB": 2.33, "highest_filled_orbital": {"eV": 2.35, "percent_on_the_guest": 67}, "lowest_empty_orbital": {"eV": 6.14, "percent_on_the_guest": 42}}}}}, "structure": {"host": {"relaxed_in": "r²SCAN", "relaxed_by": "our DFT code", "cell": {"a": 10.037, "b": 6.322, "c": 7.426, "beta": 132.42}, "sites": [["Sc", "2a", 0, 0, 0], ["Al", "2a", 0.0914, 0, 0.6677], ["Al", "2a", 0.5068, 0, 0.0055], ["Al", "2a", 0.5827, 0, 0.6645], ["Al", "4b", 0.2545, 0.253, 0.5017], ["Al", "4b", 0.3413, 0.2476, 0.1728], ["N", "2a", 0.2063, 0, 1.0004], ["N", "2a", 0.2828, 0, 0.6684], ["N", "2a", 0.7005, 0, 0.0034], ["N", "2a", 0.7621, 0, 0.6476], ["N", "4b", 0.0329, 0.2643, 0.1804], ["N", "4b", 0.4455, 0.2523, 0.5034]], "starting_structure": "an ordered model of a disordered alloy, made by putting other elements into a structure from the Materials Project or the Crystallography Open Database and relaxing it with the learned potential PET-OMat"}, "defect_in_r²SCAN": {"supercell_vectors_Å": [[-5.012, 6.322, 5.48], [5.012, 6.322, -5.48], [-5.026, 6.322, -5.484]], "the_16_nearest_atoms_from_the_guest_by_charge_Å": {"+3": [["N", -0.46, -1.47, 1.02], ["N", -0.46, 1.47, 1.02], ["N", -0.41, 0.0, -1.88], ["N", 1.96, 0.0, 0.01], ["N", -2.68, 0.0, -0.01], ["Al", -2.38, 0.0, -1.89], ["Al", -2.43, 1.6, 0.96], ["Al", -2.43, -1.6, 0.96], ["Sc", 0.12, -3.22, -0.02], ["Sc", 0.12, 3.22, -0.02], ["Al", 2.62, 0.0, -1.91], ["Al", 0.2, -1.56, 2.84], ["Al", 0.2, 1.57, 2.84], ["Al", 0.18, -1.68, -2.79], ["Al", 0.18, 1.69, -2.79], ["Al", 2.68, -1.64, 0.97]], "+2": [["N", -0.39, 1.5, 1.09], ["N", -0.39, -1.5, 1.09], ["N", -0.31, 0.0, -1.9], ["N", 2.09, 0.0, 0.05], ["N", -2.53, 0.0, 0.02], ["Al", -2.26, 0.0, -1.87], ["Al", -2.3, -1.62, 1.01], ["Al", -2.3, 1.62, 1.01], ["Sc", 0.23, 3.19, 0.03], ["Sc", 0.23, -3.19, 0.03], ["Al", 0.29, 1.67, -2.75], ["Al", 0.29, -1.67, -2.75], ["Al", 2.71, 0.0, -1.82], ["Al", 0.31, 1.56, 2.86], ["Al", 0.31, -1.57, 2.86], ["Al", 2.76, 1.59, 0.98]], "+1": [["N", -0.3, -1.57, 1.06], ["N", -0.3, 1.58, 1.06], ["N", -0.23, 0.01, -1.98], ["N", 2.22, 0.01, 0.02], ["N", -2.42, 0.01, 0.0], ["Al", -2.14, 0.01, -1.91], ["Al", -2.19, -1.63, 0.98], ["Al", -2.19, 1.64, 0.98], ["Sc", 0.34, -3.19, -0.01], ["Sc", 0.34, 3.2, -0.01], ["Al", 0.4, -1.56, 2.81], ["Al", 0.4, 1.58, 2.8], ["Al", 0.38, -1.63, -2.78], ["Al", 0.38, 1.65, -2.78], ["Al", 2.79, 0.01, -1.82], ["Al", 2.85, -1.56, 0.93]], "0": [["N", -0.32, -1.56, 1.24], ["N", -0.32, 1.56, 1.24], ["N", -0.26, 0.0, -2.04], ["N", 2.24, 0.0, 0.1], ["N", -2.44, 0.0, 0.07], ["Al", -2.13, 0.0, -1.83], ["Al", -2.17, 1.61, 1.1], ["Al", -2.17, -1.61, 1.1], ["Sc", 0.3, -3.13, 0.11], ["Sc", 0.3, 3.13, 0.11], ["Al", 0.36, 1.64, -2.7], ["Al", 0.36, -1.64, -2.7], ["Al", 2.78, 0.0, -1.73], ["Al", 0.37, -1.56, 2.94], ["Al", 0.37, 1.56, 2.94], ["Al", 2.83, -1.55, 1.04]], "-1, not settled": [["N", -0.87, -1.58, 1.1], ["N", -0.87, 1.57, 1.1], ["N", -0.76, 0.0, -2.07], ["N", 2.21, 0.0, -0.03], ["Al", 2.44, 1.6, 0.93], ["Al", 2.44, -1.61, 0.93], ["Al", 2.4, 0.0, -1.92], ["Sc", -0.18, -3.09, -0.01], ["Sc", -0.18, 3.09, -0.01], ["N", -3.19, 0.0, -0.04], ["Al", -0.14, 1.57, 2.78], ["Al", -0.14, -1.57, 2.78], ["Al", -0.15, 1.61, -2.78], ["Al", -0.15, -1.61, -2.78], ["Al", -2.64, 0.0, -1.86], ["Al", -2.71, -1.56, 0.93]], "-2": [["N", 2.17, 0.0, 0.02], ["N", -1.07, 1.55, 1.17], ["N", -1.07, -1.55, 1.17], ["N", -0.96, 0.0, -2.02], ["Al", 2.23, 0.0, -1.86], ["Al", 2.27, 1.6, 0.99], ["Al", 2.27, -1.61, 0.99], ["Sc", -0.32, 3.01, 0.05], ["Sc", -0.32, -3.01, 0.05], ["Al", -0.32, 1.6, -2.71], ["Al", -0.32, -1.6, -2.71], ["Al", -0.32, 1.55, 2.82], ["Al", -0.32, -1.56, 2.82], ["Al", -2.81, 0.0, -1.79], ["N", -3.39, 0.0, 0.02], ["Al", -2.88, 1.54, 1.0]], "-3": [["N", 2.08, 0.0, -0.04], ["N", -1.31, 1.54, 1.08], ["N", -1.3, -1.54, 1.08], ["N", -1.2, 0.0, -2.08], ["Al", 1.98, 0.0, -1.91], ["Al", 2.07, 1.61, 0.91], ["Al", 2.07, -1.61, 0.92], ["Sc", -0.49, 2.95, -0.04], ["Sc", -0.49, -2.96, -0.03], ["Al", -0.52, 1.54, 2.71], ["Al", -0.52, -1.54, 2.71], ["Al", -0.51, 1.56, -2.75], ["Al", -0.51, -1.57, -2.75], ["N", 1.41, 1.57, 2.73], ["N", 1.41, -1.58, 2.73], ["N", 1.43, 1.62, -2.81]]}}}, "notes": {"on all the methods": ["Charges from +5 to −5 were calculated, in a supercell of 64 atoms whose images lie 9.8 Å apart. There, at one mean-value k-point, away from Γ, VASP relaxed 272 defect structures with PBEsol, and then, with r²SCAN, the best at each charge that the defect held. A relaxation stops, often at its first step in the second functional, once it is predicted to gain under 4 meV more in the first or 8 meV in the second (16 after its first step), and that gain is counted. One that runs out of steps may have up to 50 meV left. The size correction (after Kumagai and Oba) uses a static permittivity of 8.4 to 10.1 by axis. Of the structures in PBEsol, 52 began from random distortions on the reported site, at charges of +4, +3, +2, +1, 0, −1, −2, −3 and −4. Where PBEsol left other forms near the best there, the lowest few were relaxed in r²SCAN too. Last, five in PBEsol began from the best structure of a nearby charge. That stage, with its finds carried to nearby charges, lowered the first supercell's own state by 0.07 eV at −4. Since the first supercell's size can decide between close structures, one more of them, at a charge of −3, was relaxed in r²SCAN in a larger one too. No clearly lower state came of that. Each of three sites of Al had its own search through the charges. The numbers here are for the site Al2, on which the defect costs least in r²SCAN, to within 0.05 eV, at a charge of 0. Of the five sites that Al has, only three were calculated.", "The levels on the other sites are only for information, and are from r²SCAN's energies in the first supercell, counted from HSE06's valence-band top.", "Only the nearest neighbours are listed, so longer bonds may be left out.", "An element's sites are numbered in the order in which the structure lists them.", "Every value leaves out spin–orbit coupling, which in r²SCAN hardly changes the host's gap.", "The host was relaxed with its symmetry kept. On a coarser k-mesh that both codes took, VASP's gap with the supercell's PAW files differs from our DFT code's in HSE06 by −0.011 eV (−0.2%), and in DD-RSH-CAM by −0.051 eV (−0.8%). The conduction-band bottom is set by our DFT code's gap, so depths below it from VASP's cells would change by as much against VASP's own.", "DD-RSH-CAM's share of exact exchange comes from the electronic permittivity in r²SCAN, and wasn't made self-consistent. Fitted to the screening in the random-phase approximation on r²SCAN's bands, its inverse range is 1.42 Å⁻¹.", "The search can still miss a lower structure. In 91 settled defects of a random sample, twelve further random starting structures at each charge that they held lowered the least energy at some Fermi level by over 0.1 eV in 11, in r²SCAN's first supercell. The median of those falls was 0.4 eV (17% of the gap), and the largest 1.9 eV. Counting unstable charges too, 27 of 424 states fell by over 0.1 eV. This record's values include no such further random structures.", "At a charge of −4, the stage with random starts replaced the search's earlier state, for a gain of under 0.5 eV. That earlier state didn't go on to any larger supercell or hybrid, where it could be the lower. ", "To scale any error here, 0.1 eV is 1.9% of this crystal's gap in HSE06. The tests and other runs of ours that the methods' notes cite mostly used earlier builds of the programs."], "on r²SCAN": ["Aligned by the mean electrostatic potential, HSE06's valence-band top lies 0.62 eV below r²SCAN's, and its conduction-band bottom 0.05 eV above r²SCAN's, whose gap is 4.67 eV with the supercell's settings. Unless it is said below, a deep level stays put while those edges move, so its depth changes by that edge's shift.", "With r²SCAN, VASP also relaxed the states that are stable or nearly so in a larger supercell, of 128 atoms whose images lie 11.9 Å apart, and corrected them likewise. That changed their energies by −0.07 eV at +3, −0.06 eV at +2, −0.11 eV at +1, −0.08 eV at 0, +0.07 eV at −1, +0.20 eV at −2 and +0.37 eV at −3. The results include those changes, while the structures and the relaxation that follows a capture are the first cell's. Any other charge takes the change of the nearest one that was repeated. Counting from the valence-band top, the first cell alone gave (+3/+2) at 0.35 eV; (+2/+1) at 1.41 eV; (+1/0) at 2.72 eV; (0/−1) at 3.42 eV; (−1/−2) at 3.84 eV; (−2/−3) at 5.08 eV. A still larger cell might move (0/−1), (−1/−2), (−2/−3) and the formation energy by up to as much again, either way.", "At a charge of −1, with four unpaired electrons and 81% of the atoms' spin on one Ru, it has 4 N at 2.11 to 2.21 Å, where Al had 4 N at 1.87 to 1.95 Å. At a charge of −2, with three unpaired electrons and 85% of the atoms' spin on one Ru, it has 4 N at 2.17 to 2.23 Å, where Al had 4 N at 1.87 to 1.95 Å, and lies 0.3 Å off the site. At a charge of 0, with one unpaired electron and 75% of the atoms' spin on one Ru, it has 5 N at 2.02 to 2.44 Å, where Al had 4 N at 1.87 to 1.95 Å, and lies 0.4 Å off the site. At a charge of +1, it has 4 N at 1.92 to 2.22 Å, where Al had 4 N at 1.87 to 1.95 Å, and lies 0.3 Å off the site. At a charge of −3, with two unpaired electrons and 85% of the atoms' spin on one Ru, it has 4 N at 2.08 to 2.40 Å, where Al had 4 N at 1.87 to 1.95 Å, and lies 0.5 Å off the site.", "These energies put the crystal 84 meV per atom above its competing phases of other formulas, so it is taken as level with them, which narrows the chemical potentials' range or fixes them.", "At a charge of 0 the defect can capture a hole from the valence-band top, which frees 2.75 eV. The atoms then move, by 1.7 amu^½ Å in mass-weighted distance, and give 0.74 eV to phonons, so the emission peaks at 2.00 eV. Of that relaxation, 0.22 eV is the correction for the cell's size, mostly for the ions' polarisation beyond it. The motion and its forces are only those within the cell. By the forces that set off that motion, the phonons' mean energy is 73 meV, and so the Huang–Rhys factor is 10. That makes the band 0.55 eV wide at half its height in the cold, and 0.58 eV at 300 K. The two states' parabolas cross 1.3 eV up, which is the classical barrier to capture without light. Any error in HSE06's gap passes into these energies. Stiff modes rule the phonons' mean energy, so the Huang–Rhys factor is a lower bound. This isn't the light of a transition within Ru's own d or f shells, which wasn't calculated. The hole is taken from its band's edge, though by this method it first traps itself in this crystal, by 0.40 eV, which would lower the zero-phonon line by as much. In our tests of an earlier version of this method in GaN, emission peaks were 0.15 to 0.9 eV too low, or 4 to 26% of its gap.", "Where Ru has a partly filled d or f shell, its levels are less sure, since r²SCAN misplaces such a shell. The spin isn't settled, since in the first supercell, with two unpaired electrons the charge of −1 lies only about 0.02 eV higher than with four. That near the conduction-band bottom, and at so high a charge, (−2/−3) may not lie in the gap at all, given the error of the correction for the cell's size.", "With the Fermi level at the valence-band top, the formation energy is 1.00 eV at a charge of +5 and 28.47 eV at −5. By these runs those charges are never stable, and in a larger cell the defect may not keep them.", "N₂ is taken as no richer than at 1000 K and 1 bar, and all else is at 0 K. With the Fermi level less than 0.18 eV above the valence-band top its energy is below zero, so it would form until it had pushed the Fermi level back. No growth is in equilibrium with so unstable a crystal. ", "At a charge of +4, where it isn't stable, the last carriers may be the band's own, which only so small a cell holds near the defect. The size correction reaches 3.9 eV in the first supercell, so the energy at a charge of +4, +3, −3 and −4 is less sure. The level (+3/+2) lies inside r²SCAN's own valence band, and would leave the gap if it moved with that edge to HSE06's. By this method, the last hole at a charge of +3 is bound hardly more deeply, if at all, than one that traps itself in the perfect crystal, which gains 0.40 eV with its self-interaction avoided. So it may belong or pass to the host, and that charge may not be stable. Its structure at a charge of +3 and +2 isn't described here, and may differ by bonds that are broken or made. HSE06 often makes so wide a gap too narrow, by a few tenths of an eV or, in the widest, by over 2 eV, so levels may lie further from one edge or both than is given, and one just inside the true gap may be missed. The edges' error also passes into the formation energies of charged states, and of those with a shallow or localised carrier.", "The chemical potentials rest on energies at 0 K in r²SCAN, by our DFT code, of the elements, the host and any competing phases, each relaxed within its symmetry and searched for lower magnetic states in small cells. Those phases were picked from lists of known and predicted crystals by earlier calculations and learned potentials' estimates, so one may have been missed. Unmeasured cells that seem to be only the host with a little of the guest weren't counted."], "on HSE06": ["Our DFT code then relaxed the perfect cell and 15 of the defect's structures in HSE06, on the same lattice. The perfect cell's atoms moved by up to 0.01 Å, which gained 0.01 eV, and the defect's structures were given the same moves beforehand. The valence-band top and the gap of 5.35 eV are HSE06's by our DFT code for the crystal's own cell, whose atoms were relaxed likewise, but on a k-mesh and with its symmetry kept. That hardly changed the gap.", "At each structure's end our DFT code searched for a lower electronic state, with the net spin free. The atoms were held in that search, so it can miss a state that is lower only once they have moved. For the states that count it found none more than 0.03 eV lower.", "With r²SCAN, VASP also relaxed the states that are stable or nearly so in a larger supercell, of 128 atoms whose images lie 11.9 Å apart, and corrected them likewise. That changed their energies by −0.07 eV at +3, −0.06 eV at +2, −0.11 eV at +1, −0.08 eV at 0, +0.07 eV at −1, +0.20 eV at −2 and +0.37 eV at −3. HSE06 wasn't run in that cell, and its energies at those charges are given the same changes. A still larger cell might move a level by up to as much again, either way. Any other charge takes the change of the nearest one that was repeated.", "As the Fermi level rises through the gap, the defect's charge goes from +3 to +2, then +1, then 0, then −1, then −2, then −3. (+3/+2) lies 0.04 eV above the valence-band top and 5.30 eV below the conduction-band bottom. (+2/+1) lies 1.06 eV above the valence-band top and 4.28 eV below the conduction-band bottom. (+1/0) lies 2.64 eV above the valence-band top and 2.71 eV below the conduction-band bottom. (0/−1) lies 3.38 eV above the valence-band top and 1.96 eV below the conduction-band bottom. (−1/−2) lies 3.92 eV above the valence-band top and 1.42 eV below the conduction-band bottom. (−2/−3) lies 5.32 eV above the valence-band top and 0.03 eV below the conduction-band bottom.", "Counting from the valence-band top, the study from r²SCAN's energies, in the same gap, has (+3/+2) at 0.36 eV; (+2/+1) at 1.36 eV; (+1/0) at 2.75 eV; (0/−1) at 3.56 eV; (−1/−2) at 3.97 eV; (−2/−3) at 5.25 eV.", "At a charge of −1, with four unpaired electrons and 71% of the atoms' spin on one Ru, it has 4 N at 2.10 to 2.22 Å, where Al had 4 N at 1.88 to 1.95 Å. At a charge of 0, with one unpaired electron and 66% of the atoms' spin on one Ru, it has 4 N at 2.00 to 2.22 Å, where Al had 4 N at 1.88 to 1.95 Å, and lies 0.4 Å off the site. At a charge of −2, with three unpaired electrons and 73% of the atoms' spin on one Ru, it has 4 N at 2.19 to 2.22 Å, where Al had 4 N at 1.88 to 1.95 Å, and lies 0.3 Å off the site. At a charge of +1, it has 4 N at 1.89 to 2.20 Å, where Al had 4 N at 1.88 to 1.95 Å, and lies 0.4 Å off the site. At a charge of −3, with two unpaired electrons and 73% of the atoms' spin on one Ru, it has 4 N at 2.07 to 2.38 Å, where Al had 4 N at 1.88 to 1.95 Å, and lies 0.5 Å off the site.", "The defect's own relaxation in HSE06 gained 0.18 eV at +5, 0.12 eV at +4, 0.07 eV at +3, 0.05 eV at +2, 0.03 eV at +1, 0.02 eV at 0, 0.02 eV at −1, 0.02 eV at −2, 0.02 eV at −3, 0.03 eV at −4 and 0.01 eV at −5.", "At a charge of +1 the defect can capture an electron from the conduction-band bottom, which frees 2.71 eV. The atoms then move, by 1.7 amu^½ Å in mass-weighted distance, and give 0.81 eV to phonons, so the emission peaks at 1.90 eV. Of that relaxation, 0.23 eV is the correction for the cell's size, mostly for the ions' polarisation beyond it. The motion and its forces are only those within the cell. By the forces that set off that motion, the phonons' mean energy is 85 meV, and so the Huang–Rhys factor is 9.5. That makes the band 0.62 eV wide at half its height in the cold, and 0.64 eV at 300 K. The two states' parabolas cross 1.1 eV up, which is the classical barrier to capture without light. Any error in HSE06's gap passes into these energies. Stiff modes rule the phonons' mean energy, so the Huang–Rhys factor is a lower bound. This isn't the light of a transition within Ru's own d or f shells, which wasn't calculated. This hybrid's light, as it's calculated here, wasn't checked against measurement.", "Where Ru has a partly filled d or f shell, its levels are less sure, since its starting structures and spins come from semilocal functionals, and a hybrid too can misplace such a shell. That near the valence-band top, and at so high a charge, (+3/+2) may not lie in the gap at all, given the error of the correction for the cell's size. That near the conduction-band bottom, and at so high a charge, (−2/−3) may not lie in the gap at all, given the error of the correction for the cell's size.", "In the study in r²SCAN, the last hole at a charge of +3 is bound hardly more deeply, if at all, than one that traps itself in the perfect crystal, which gains 0.40 eV with its self-interaction avoided. So it may belong or pass to the host, and that charge may not be stable. HSE06 often makes so wide a gap too narrow, by a few tenths of an eV or, in the widest, by over 2 eV, so levels may lie further from one edge or both than is given, and one just inside the true gap may be missed."], "on DD-RSH-CAM": ["Our DFT code then relaxed the perfect cell and 15 of the defect's structures in DD-RSH-CAM, on the same lattice. The perfect cell's atoms moved by up to 0.01 Å, which gained 0.01 eV, and the defect's structures were given the same moves beforehand. The valence-band top and the gap of 6.00 eV are DD-RSH-CAM's by our DFT code for the crystal's own cell, whose atoms were relaxed likewise, but on a k-mesh and with its symmetry kept. That hardly changed the gap. DD-RSH-CAM's share of exact exchange falls from 100% at short range to 22% at long range, which is the inverse of the crystal's electronic permittivity, and is half way between at 0.3 Å.", "At each structure's end our DFT code searched for a lower electronic state, with the net spin free. The atoms were held in that search, so it can miss a state that is lower only once they have moved. For the states that count it found none more than 0.03 eV lower.", "With r²SCAN, VASP also relaxed the states that are stable or nearly so in a larger supercell, of 128 atoms whose images lie 11.9 Å apart, and corrected them likewise. That changed their energies by −0.07 eV at +3, −0.06 eV at +2, −0.11 eV at +1, −0.08 eV at 0, +0.07 eV at −1, +0.20 eV at −2 and +0.37 eV at −3. DD-RSH-CAM wasn't run in that cell, and its energies at those charges are given the same changes. A still larger cell might move a level by up to as much again, either way. Any other charge takes the change of the nearest one that was repeated.", "As the Fermi level rises through the gap, the defect's charge goes from +3 to +2, then +1, then 0, then −1, then −2. (+3/+2) lies 0.43 eV above the valence-band top and 5.58 eV below the conduction-band bottom. (+2/+1) lies 1.43 eV above the valence-band top and 4.58 eV below the conduction-band bottom. (+1/0) lies 3.01 eV above the valence-band top and 2.99 eV below the conduction-band bottom. (0/−1) lies 3.51 eV above the valence-band top and 2.49 eV below the conduction-band bottom. (−1/−2) lies 4.59 eV above the valence-band top and 1.41 eV below the conduction-band bottom.", "Counting from the valence-band top, the study from r²SCAN's energies, in HSE06's gap of 5.3 eV, has (+3/+2) at 0.36 eV; (+2/+1) at 1.36 eV; (+1/0) at 2.75 eV; (0/−1) at 3.56 eV; (−1/−2) at 3.97 eV; (−2/−3) at 5.25 eV. That puts (+3/+2) 4.99 eV, (+2/+1) 3.98 eV, (+1/0) 2.60 eV, (0/−1) 1.78 eV, (−1/−2) 1.38 eV and (−2/−3) 0.10 eV below HSE06's conduction-band bottom.", "At a charge of −1, with four unpaired electrons and 75% of the atoms' spin on one Ru, it has 4 N at 2.12 to 2.25 Å, where Al had 4 N at 1.87 to 1.96 Å. At a charge of 0, with one unpaired electron and 71% of the atoms' spin on one Ru, it has 4 N at 2.00 to 2.21 Å, where Al had 4 N at 1.87 to 1.96 Å, and lies 0.3 Å off the site. At a charge of −2, with three unpaired electrons and 78% of the atoms' spin on one Ru, it has 4 N at 2.24 Å, where Al had 4 N at 1.87 to 1.96 Å. At a charge of +1, it has 4 N at 1.89 to 2.19 Å, where Al had 4 N at 1.87 to 1.96 Å, and lies 0.3 Å off the site. At a charge of +2, with one unpaired electron and 71% of the atoms' spin on one Ru, it has 4 N at 1.86 to 2.05 Å, where Al had 4 N at 1.87 to 1.96 Å.", "The defect's own relaxation in DD-RSH-CAM gained 0.37 eV at +5, 0.21 eV at +4, 0.13 eV at +3, 0.08 eV at +2, 0.05 eV at +1, 0.03 eV at 0, 0.03 eV at −1, 0.06 eV at −2, 0.06 eV at −3, 0.05 eV at −4 and 0.03 eV at −5.", "At a charge of 0 the defect can capture a hole from the valence-band top, which frees 3.01 eV. The atoms then move, by 1.6 amu^½ Å in mass-weighted distance, and give 0.85 eV to phonons, so the emission peaks at 2.16 eV. Of that relaxation, 0.23 eV is the correction for the cell's size, mostly for the ions' polarisation beyond it. The motion and its forces are only those within the cell. By the forces that set off that motion, the phonons' mean energy is 79 meV, and so the Huang–Rhys factor is 11. That makes the band 0.61 eV wide at half its height in the cold, and 0.64 eV at 300 K. The two states' parabolas cross 1.4 eV up, which is the classical barrier to capture without light. Any error in DD-RSH-CAM's gap passes into these energies. Stiff modes rule the phonons' mean energy, so the Huang–Rhys factor is a lower bound. This isn't the light of a transition within Ru's own d or f shells, which wasn't calculated. This hybrid's light, as it's calculated here, wasn't checked against measurement.", "Where Ru has a partly filled d or f shell, its levels are less sure, since its starting structures and spins come from semilocal functionals, and a hybrid too can misplace such a shell.", "In the study in r²SCAN, the last hole at a charge of +3 is bound hardly more deeply, if at all, than one that traps itself in the perfect crystal, which gains 0.40 eV with its self-interaction avoided. So it may belong or pass to the host, and that charge may not be stable."]}, "run_times": ["HSE06 single point, with a search for lower states, in our DFT code, 2 runs (64 atoms): 113 to 641 s each on 8 vCPUs (AMD EPYC, Intel Xeon).", "HSE06 relaxation, with a search for lower states, in our DFT code, 16 runs (64 atoms): 65 to 1,151 s each on 8 vCPUs (AMD EPYC, Intel Xeon).", "HSE06 band edges of the host in our DFT code (16 atoms): 15 s on 16 vCPUs (AMD EPYC).", "HSE06 relaxation of the host's own cell in our DFT code (16 atoms): 73 s on 8 vCPUs (Intel Xeon).", "HSE06 band edges of the host in our DFT code (16 atoms): 43 s on 8 vCPUs (AMD EPYC).", "DD-RSH-CAM single point, with a search for lower states, in our DFT code, 2 runs (64 atoms): 198 to 207 s each on 8 vCPUs (AMD EPYC, Intel Xeon).", "DD-RSH-CAM relaxation, with a search for lower states, in our DFT code, 16 runs (64 atoms): 95 to 3,169 s each on 8 vCPUs (AMD EPYC, Intel Xeon).", "DD-RSH-CAM band edges of the host in our DFT code (16 atoms): 23 s on 16 vCPUs (AMD EPYC).", "DD-RSH-CAM relaxation of the host's own cell in our DFT code (16 atoms): 127 s on 8 vCPUs (Intel Xeon).", "DD-RSH-CAM band edges of the host in our DFT code (16 atoms): 192 s on 8 vCPUs (Intel Xeon).", "HSE06 single point of a reference in our DFT code, 2 runs (1 to 2 atoms): 12 to 31 s each on 8 vCPUs (AMD EPYC).", "r²SCAN single point, with a search for lower states, in our DFT code, 8 runs (64 atoms): 20 to 155 s each on 8 vCPUs (AMD EPYC, Intel Xeon).", "r²SCAN single point of a reference in our DFT code, 2 runs (1 to 2 atoms): 3 to 7 s each on 8 vCPUs (AMD EPYC).", "G₀W₀ of the host in our DFT code (16 atoms): 19 s on 16 vCPUs (AMD EPYC).", "G₀W₀ of a doped supercell in our DFT code (64 atoms): 56 s on 16 vCPUs (Intel Xeon)."]}